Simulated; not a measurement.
{"formula": "AgCrHfS4", "space_group": "Imma", "property": "magnetocrystalline anisotropy and orbital moments", "method": {"name": "r²SCAN with spin–orbit coupling, in the projected form, by second variation, without the spins' canting", "program": "dft", "known_error": "On insulators with first-row d³ or high-spin d⁵ ions in our tests, it missed the measured anisotropy by up to 0.35 meV per magnetic atom. On eight of those in the DFT code, second variation missed by up to 0.13 meV, which was half of that crystal's measured value, and gave the wrong sign for one with a tiny anisotropy. r²SCAN has no unique form for spins that can tilt. On 60 random magnets with small cells, in the DFT code but with older PAW data and coarser k-meshes, the spin–orbit part in its multicollinear form, which we trust less, differed from the projected form's by a median of 21%, and had the other sign for 6."}, "notes": ["In the calculated order, spins are parallel out to 3.68 Å, and opposed in all of the Cr–Cr pairs at 6.39 Å and in 4/5 at 7.37 Å. The real crystal's pattern can be another.", "The anisotropy is for 0 K, and includes the dipolar energy. We haven't tested the orbital moments against measurements.", "An element's sites are numbered as they come in the structure.", "The remaining notes are on the crystal's structure and ground state.", "r²SCAN can choose the wrong magnetic order, or give one to a crystal that really has none."], "caution": "Some of these results are doubtful; see the notes after them.", "structure": {"cell": {"a": 7.366, "b": 7.474, "c": 10.364}, "sites": [["Ag", "4e", 0, 0.25, 0.6372], ["Cr", "4c", 0.25, 0.25, 0.25], ["Hf", "4a", 0, 0, 0], ["S", "8h", 0, 0.0351, 0.2439], ["S", "8i", 0.235, 0.25, 0.0131]], "relaxed_in": "r²SCAN", "starting_structure": "a calculated one from the Materials Project"}, "values": {"anisotropy_constant_MJ_per_m3": 0.033, "anisotropy_energy_meV_per_magnetic_atom": 0.029, "easy_axis": "a", "hard_axis": "c", "direction_is_clear_of_the_known_error": false, "orbital_moments_μB": {"spins along a": {"Cr": -0.02}, "spins along b": {"Cr": -0.021}}}, "ground_state": {"method": "r²SCAN", "program": "dft", "energy_above_hull_meV_per_atom": 3, "magnetic_order": "antiferromagnetic"}, "notes_on_the_results": {"notes": ["Spin–orbit coupling is added to the collinear state by second variation. In r²SCAN the spin moments within atomic spheres are Cr ±2.78, S1 ±0.04 μB. Without spin–orbit coupling, and on a rough k-mesh, the gap is about 1.1 eV.", "The easiest direction comes out as a. Spins along b cost 0.0291 meV per magnetic atom more, and along c, the hardest, 0.0530. The barrier between the first two is K = 0.0326 MJ/m³, to within about 0.0005 from the k-points and their smearing. K is less than semilocal functionals usually miss by in an insulator, so which direction is easier isn't settled.", "In meV per magnetic atom, the energy along b less that along a is made of +0.0006 from spin–orbit coupling in second variation and +0.0285 from the dipolar fields between the atoms (without a sample's shape). Half the change in each element's spin–orbit energy is Ag +0.0144, Cr −0.0047, Hf −0.0057, S −0.0030. That splits what two elements cause together equally between them, and would add up to the first part if second order were exact.", "Orbital moments are means over a site's atoms, projected on orthogonalised (Löwdin) atomic orbitals, in second variation, and positive where parallel to the atom's spin.", "The elements' parts nearly cancel, so second variation may be far off a self-consistent result.", "The dipolar part is summed over the spin density of the run without spin–orbit coupling. It leaves out each atom's field on itself, taking an atom to be all the points that lie nearest to it. With touching spheres as the atoms, it would be +0.0264 meV per magnetic atom, in place of +0.0285.", "In its projected form, r²SCAN sees the spin density only along the direction that is being tested, so a tilt of the spins away from that direction has no exchange field. Symmetry lets the spins cant when they lie along some of these directions. The projected form leaves out the energy of that canting, which can exceed the whole anisotropy, and reverse its sign. Second variation in the multicollinear form, which includes canting but can also give an ion a false anisotropy, above all one of spin ½, would make the whole energy along b less that along a +0.0245 meV per magnetic atom, in place of +0.0291.", "The finest k-mesh has 216 points, with a smearing of 0.05 eV. The directions are compared by their free energies at that smearing. The PAW data and the cutoff, of 528 eV, are the defaults of the DFT code.", "The remaining notes are on the crystal's structure and ground state.", "The crystal's relaxation began in space group I2_12_12_1 with 14 atoms in the primitive cell, and ended within 0.03 Å of the higher symmetry of space group Imma.", "Learned potentials relaxed some other structures of this formula and put them higher, and DFT didn't calculate them, so one may still be lower.", "Without a U, the gap in r²SCAN of a compound with moments on an open d shell can be several times too narrow."]}, "run_times": {"this_property": ["r²SCAN single point (28 atoms, 3×3×3 k-mesh, spin-polarised): 20 s on 8 vCPUs (Intel Xeon).", "NumPy and SciPy, dipolar sum over the spin density: 19 s on 8 vCPUs (Intel Xeon).", "r²SCAN single point with force-theorem magnetic anisotropy, continued from the converged state, 2 runs (28 atoms, 3×3×3 k-mesh, 6×6×6 k-mesh for the non-self-consistent bands, spin-polarised): 4.1 to 6.0 min each on 8 vCPUs (Intel Xeon).", "Together these used 86 vCPU-minutes."]}}